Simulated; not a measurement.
{"defect": "Sn in place of In", "passivant": "H", "place": "6.6 Å into the amorphous In₃GaZn₂O₈ from interface 1, amorphous In₃GaZn₂O₈ under amorphous Al₂O₃", "stack": "amorphous Al₂O₃ on amorphous In₃GaZn₂O₈", "series": ["H beside Sn on the In site of amorphous In₃GaZn₂O₈ in a stack of amorphous Al₂O₃ on amorphous In₃GaZn₂O₈, by its depth at interface 1, amorphous In₃GaZn₂O₈ under amorphous Al₂O₃"], "model": "The clean cell has 270 atoms and is 11.0 × 11.0 Å in the plane. It repeats 15 Å of amorphous In₃GaZn₂O₈ and 12 Å of amorphous Al₂O₃, with no vacuum. The periodic stack has 15 Å of amorphous In₃GaZn₂O₈ and 12 Å of amorphous Al₂O₃, with two abrupt interfaces and no hydrogen. Both glasses were melted and quenched together, with walls to keep their cations from mixing, on the learned potential NEP89, and then annealed on the learned potential PET-MAD, while a restraint kept the layers from polarising along the normal. This one was chosen from 8 that r²SCAN relaxed, by their energies, gaps, built-in fields and odd coordinations. It was quenched as InGaZnO₄, and In then replaced half of the Ga, evenly in depth and on the sites with more neighbours. r²SCAN aged it by keeping whichever of 882 local disturbances lowered it, and relaxed its atoms and its period at a fixed area. The glass rearranged on that replacement, with atoms moving by up to 2.1 Å, so a site may have other neighbours than in the InGaZnO₄ stack. It is one model of many possible local structures.", "method": "Plane-wave PAW DFT in our DFT code, with waves that fade out about a cutoff of 510 eV and end at 561, the one k-point (¼, ¼, ¼) and 0.01 eV of Gaussian smearing. The meta-GGA r²SCAN and the screened hybrid HSE06 each relaxed all the atoms, at a fixed lattice. The learned potential PET-MAD, which knows no charge, relaxed 44 starts of the bare defect and 76 with the passivant, and proposed their forms. Rough neutral single points, and then the relaxed states' orbitals, suggested which charges could be stable with the Fermi level between about -0.1 and 2.5 eV on HSE06's scale below. No charge past ±4 was tried, nor past ±2 in a cell that differs from the clean one only by an O atom or an added H. r²SCAN relaxed the likeliest forms, and any that were built by rule, with the charge +1 or 0 when bare and +2 with the passivant. In each charge that the bare defect or the passivated one held, it also relaxed any new form among the lowest two that another learned potential found from those forms and 32 or more distortions. For the bare and the passivated defect that search had two rounds, whose starts and forms are counted together, repeats included. The second had more and other distortions, and handed up to twice as many forms to r²SCAN. HSE06 relaxed the lowest of them, and further starts. Each charge's lowest state was then solved again with a free spin and a search for lower electronic states. A charge counts only if it stays at the defect, and its periodic images are removed by this study's own solution of Komsa and Pasquarello's model for layered dielectrics. The single points are only of the charges that HSE06 holds. So small a cell can't show a shallow level. A layer's band edges are calculated apart, in the same functional on a k-mesh, and lined up by the potential at its inner atoms. They are the bulk material's, and lack a thin layer's confinement, though a monolayer's are those of the lone sheet. A crystal's have r²SCAN's shift from spin–orbit coupling, which nothing else has, and a glass's lie in the tails of its bands. No energy has vibrations or temperature.", "known_errors": "Against 10 measured activation energies of H₂'s reaction with dangling bonds and of the H's loss, with zero-point terms, HSE06 was 0.35 eV off on average (16% of their size). That missed our marks, but beat predicting no change between like cases. The others' mean misses were: HISS 0.36 eV (17%), r²SCAN 0.39 eV (18%). At the Si and Ge of a channel, its barriers counted from H₂ in the gas were on average 0.33 eV too low (21%), and its energies to free an H atom 0.48 eV too high (18%). Some of the measured barriers count from H₂ dissolved in the oxide, which could move that first error by 0.1 eV (6%) either way. Those are all in Si, SiGe, SiC or SiO₂, and no other material's, passivant's or step's energy was checked. r²SCAN's anharmonic X–H stretches were on average 2.6% from 12 measured ones, some of them on free surfaces. That failed our check, as it did no better between like cases than predicting no change. Against 10 measured levels of dangling bonds at Si and SiC under SiO₂, HSE06 was 0.58 eV off on average (28% of the gap). That failed our check, as it did no better between like cases than predicting no change. On Si its +1/0 levels were on average 0.31 eV too low (28%), and its 0/−1 levels 0.13 eV too high (12%). On SiC those of a C adatom over a second-layer C, which may not be the measured centre, were 2.01 eV too high (62%). Against 46 measured levels of main-group defects in bulk crystals, placed in the middle of such stacks' channels, HSE06 gave a value for 43, and was 0.13 eV off on average (7% of the gap). That missed our marks, but beat predicting no change between like cases. Against 24 measured levels of transition metals placed likewise, HSE06 was 0.18 eV off on average (13% of the gap). That passed our check. Against 9 measured levels in insulators, which are less surely assigned, HSE06 gave a value for 7, and was 0.54 eV off on average (8% of the insulator's calculated gap), mostly too low. That missed our marks, but beat predicting no change between like cases. Against 36 measured valence offsets at insulators, HSE06 was 0.73 eV off on average (36% of their size), mostly too low. That missed our marks, but beat predicting no change between like cases. HSE06's isotropic hyperfine couplings were a median of 22% from 9 measured ones. That missed our marks, but beat predicting no change between like cases. A 4×4 k-mesh moved r²SCAN's formation energies of seven defects by up to 0.03 eV (about 1%) in a stack on Si that is 12 Å wide, and a Si vacancy's by 0.18 eV (about 5%) in one of 11 Å. The search for forms had one round unless the method says two, and it can miss a lower one, above all in a glass. After one round, a harder search put some charge over 0.1 eV lower in r²SCAN in 18 of 70 random defects, by 0.55 eV on average (19% of those formation energies) and up to 1.3. After two, a third round did so in 8 of 50 others, by 0.47 eV on average (23% of those formation energies) and up to 1.0. A state with fewer than two unpaired electrons had our DFT code's light search for lower electronic states, and its standard one lowered none of 180 such states. In 139 defects, VASP's r²SCAN levels on the same structures differed by 0.02 eV on average (0.8% of the first layer's HSE06 gap). In 73 cases drawn at random, a wider search from another seed found a passivated form over 0.1 eV lower in r²SCAN for 21, by up to 3.44 eV (74% of its binding energy). In 69 cases, VASP's r²SCAN binding energy on the same structures differed by 0.03 eV on average (0.5%).", "notes": ["The lone interstitial: In HSE06's charge +1 it brings the new bonds Ga18–O129, Ga18–O193, In23–O127, Zn43–O104 and O78–H271.", "In HSE06 the valence band of amorphous Al₂O₃ reaches into the gap of amorphous In₃GaZn₂O₈, to 0.13 eV, so a level or a Fermi level under that lies in that band.", "Bare: None of the other charges that were tried gave HSE06 a deep level in that range. This cell can't show a shallow level.", "With the passivant: No other charge was run, as no form had an orbital at the defect that could take one in that range. This cell can't show a shallow level."], "conventions": "Edges, levels and orbitals count from each functional's own valence edge of amorphous In₃GaZn₂O₈, where that layer comes nearest to the bare defect, though a lone interstitial inside that layer counts from the edge at its own place. A built-in field makes that edge vary with depth, which moves any energy that changes the charge. A binding energy is what it takes to remove the passivant, and a reaction energy is negative where passivation gives energy off. An energy at an edge or at mid-gap has the Fermi level there in amorphous In₃GaZn₂O₈, and each defect in its lowest held charge. Atoms keep their numbers in the clean stack, added ones follow those, and z runs across the layers. Each near atom is at its periodic image nearest the defect, so a bond may cross the cell's edge. An IAO charge is an atom's charge in our DFT code's intrinsic atomic orbitals.", "band_edges_eV": {"HSE06": {"amorphous In₃GaZn₂O₈": {"valence": 0.0, "conduction": 2.26}, "amorphous Al₂O₃": {"valence": 0.13, "conduction": 5.56}}, "HISS": {"amorphous In₃GaZn₂O₈": {"valence": 0.0, "conduction": 3.19}, "amorphous Al₂O₃": {"valence": 0.04, "conduction": 6.54}}, "TASK": {"amorphous In₃GaZn₂O₈": {"valence": 0.0, "conduction": 2.07}, "amorphous Al₂O₃": {"valence": 0.01, "conduction": 6.13}}, "r²SCAN": {"amorphous In₃GaZn₂O₈": {"valence": 0.0, "conduction": 1.18}, "amorphous Al₂O₃": {"valence": 0.13, "conduction": 4.5}}}, "binding_energy_eV": {"against a free H atom": {"at the valence edge": {"HSE06": 5.16, "HISS": 5.7, "r²SCAN": 4.34}, "at mid-gap": {"HSE06": 4.03, "HISS": 4.1, "r²SCAN": 3.75}, "at the conduction edge": {"HSE06": 2.9, "HISS": 2.51, "r²SCAN": 3.15}}, "against interstitial H, as found at one place 5.3 Å into the amorphous In₃GaZn₂O₈": {"at the valence edge, where HSE06 gives that the charge +1": {"HSE06": -0.66, "r²SCAN": -0.62}, "at mid-gap, where HSE06 gives that the charge +1": {"HSE06": -0.66, "r²SCAN": -0.62}, "at the conduction edge, where HSE06 gives that the charge +1": {"HSE06": -0.66, "r²SCAN": -0.62}}}, "reaction_energy_at_mid-gap_eV": {"exchanging atoms with H₂ molecules": {"HSE06": -1.76, "HISS": -1.84, "r²SCAN": -1.41}}, "effect on the gap of amorphous In₃GaZn₂O₈": {"bare, it has the charge +1 across the gap, as a fixed charge or an ionised donor; with the passivant, it has the charge +2 across the gap, as a fixed charge or an ionised donor": ["HSE06", "HISS", "r²SCAN"]}, "lowest_held_charges_as_the_Fermi_level_rises_through_that_gap": {"bare": {"HSE06": ["+1"], "HISS": ["+1"], "TASK": ["+1"], "r²SCAN": ["+1"]}, "passivated": {"HSE06": ["+2"], "HISS": ["+2"], "r²SCAN": ["+2"]}}, "charge_transition_levels_eV": {"bare": "No deep level was found.", "passivated": "No deep level was found."}, "agreement_of_the_functionals": {"spread_of_the_binding_energy_at_mid-gap": "0.35 eV, or 9% of HSE06's binding energy", "all_give_the_reaction_with_the_elements_one_sign": true, "all_give_one_effect_on_the_gap": true}, "bare_at_mid-gap_in_HSE06": [{"charge": "+1", "net_spin_moment_mu_B": 0, "atoms": [{"atom": "Sn271", "bonds_angstrom": {"O64": 2.033, "O261": 2.035, "O110": 2.069, "O263": 2.11, "O245": 2.122, "O104": 2.122}, "iao_charge": 1.71}], "new_bonds_angstrom": {"O64–Sn271": 2.03, "O104–Sn271": 2.12, "O110–Sn271": 2.07, "O245–Sn271": 2.12, "O261–Sn271": 2.03, "O263–Sn271": 2.11}, "largest_move_of_a_host_atom_angstrom": {"within 5 Å": 0.15, "beyond": 0.11}, "included_correction_for_periodic_images_eV": 0.06}], "passivated_in_HSE06": [{"charge": "+2", "net_spin_moment_mu_B": 0, "atoms": [{"atom": "Sn271", "bonds_angstrom": {"O64": 2.031, "O261": 2.031, "O104": 2.106, "O110": 2.107, "O263": 2.108, "O245": 2.115}, "iao_charge": 1.71}, {"atom": "H272", "bonds_angstrom": {"O195": 1.006}, "iao_charge": 0.36}, {"atom": "O97", "bonds_angstrom": {"Al165": 1.783, "Al170": 1.826, "In9": 2.16}, "bond_angles_degrees": [104.1, 114.3, 132.7], "iao_charge": -0.88, "iao_charge_in_the_clean_stack": -0.86}, {"atom": "Al187", "bonds_angstrom": {"O99": 1.758, "O92": 1.772, "O251": 1.812, "O249": 1.895}, "bond_angles_degrees": [89.6, 95.1, 106.4, 114.6, 117.2, 123.7], "iao_charge": 1.34, "iao_charge_in_the_clean_stack": 1.33}, {"atom": "Al165", "bonds_angstrom": {"O212": 1.763, "O97": 1.783, "O244": 1.806, "O251": 1.843}, "bond_angles_degrees": [90.7, 100.3, 104.7, 116.0, 121.3, 122.4], "iao_charge": 1.38, "iao_charge_in_the_clean_stack": 1.35}, {"atom": "O222", "bonds_angstrom": {"Al177": 1.712, "Al162": 1.764, "Al170": 2.262}, "bond_angles_degrees": [91.1, 126.4, 139.7], "iao_charge": -0.91, "iao_charge_in_the_clean_stack": -0.91}], "new_bonds_angstrom": {"O64–Sn271": 2.03, "O104–Sn271": 2.11, "O110–Sn271": 2.11, "Al170–O222": 2.26, "O195–H272": 1.01, "O245–Sn271": 2.11, "O261–Sn271": 2.03, "O263–Sn271": 2.11}, "broken_bonds_angstrom": {"O97–Al187": 2.5, "Al165–O222": 2.74}, "largest_move_of_a_host_atom_angstrom": {"within 5 Å": 0.59, "beyond": 0.45}, "included_correction_for_periodic_images_eV": 0.23, "near_atoms_angstrom": {"O110": [0.82, -0.54, 0.41], "H272": [-0.12, -1.45, -0.51], "Sn271": [0.12, 1.45, 0.51], "O263": [-1.9, 1.01, 0.1], "O195": [-0.78, -2.06, -0.96], "O64": [0.09, 2.08, -1.42], "O104": [-0.19, 0.9, 2.51], "In38": [0.25, -1.15, 2.46], "In24": [-2.52, -1.01, -0.33], "O132": [-1.93, -1.24, 1.73], "In21": [2.64, -0.89, -0.7], "O261": [2.0, 2.14, 0.83], "Zn60": [-1.95, 2.2, -1.51], "O231": [-0.13, -0.43, -3.29], "In10": [-2.37, 0.78, 2.41], "O245": [-0.34, 3.34, 1.34], "Zn50": [-0.42, -3.89, -0.19], "In34": [0.23, -2.44, -3.11], "O243": [0.48, -4.24, -1.88], "O92": [1.16, 3.39, -8.1], "In9": [2.05, 5.13, -7.26], "Al177": [3.03, -1.98, -9.27], "O99": [3.51, 1.92, -9.17], "Al187": [2.07, 2.86, -9.53], "O249": [0.76, 1.62, -10.11], "O97": [3.02, 5.14, -9.19], "O222": [3.86, -3.4, -9.75], "Al170": [4.72, -5.28, -8.84], "O251": [1.84, 3.8, -11.06], "O244": [0.87, -4.57, -10.93], "Al165": [2.44, -5.47, -10.83], "Al162": [4.87, -3.59, -11.18], "O212": [3.48, -4.67, -12.01]}}], "hydrogen's_vibrations_in_r²SCAN": {"charge": "+2", "stretches_with_only_that_bond's_atoms_moving_per_cm": [{"bond": "O195–H272", "length_angstrom": 1.014, "with_H": {"harmonic": 2754}, "with_D": {"harmonic": 2005, "anharmonic_fundamental": 1713}}], "harmonic_modes_of_its_H_with_all_other_atoms_held_per_cm": [1027, 1241, 2664], "their_zero_point_energy_eV": {"H": 0.306, "D": 0.216}}, "higher_forms_with_the_passivant": {"charge +2": {"r²SCAN": [{"eV_higher": 0.09, "net_spin_moment_mu_B": 0, "new_bonds_angstrom": {"In38–O138": 2.32, "O64–Sn271": 2.03, "O104–Sn271": 2.1, "O110–Sn271": 2.19, "O110–H272": 1.04, "Al170–O222": 2.2, "O245–Sn271": 2.09, "O261–Sn271": 2.01, "O263–Sn271": 2.1}, "broken_bonds_angstrom": {"O97–Al187": 2.51, "Al165–O222": 2.76}}, {"eV_higher": 0.13, "net_spin_moment_mu_B": 0, "new_bonds_angstrom": {"In37–O64": 2.34, "In38–O138": 2.34, "Zn60–O68": 2.22, "O64–Sn271": 2.02, "O104–Sn271": 2.1, "O110–Sn271": 2.22, "O110–H272": 1.03, "Al170–O222": 2.22, "O245–Sn271": 2.09, "O261–Sn271": 2.01, "O263–Sn271": 2.07}, "broken_bonds_angstrom": {"In36–O261": 2.7, "Zn60–O64": 3.13, "O97–Al187": 2.49, "Al165–O222": 2.75}}, {"eV_higher": 0.39, "net_spin_moment_mu_B": 0, "new_bonds_angstrom": {"In38–O138": 2.43, "O64–Sn271": 2.06, "O104–Sn271": 2.12, "O110–Sn271": 2.07, "Al170–O222": 2.16, "O203–H272": 0.97, "O245–Sn271": 2.11, "O261–Sn271": 2.04, "O263–Sn271": 2.1}, "broken_bonds_angstrom": {"O97–Al187": 2.52, "Al165–O222": 2.77}}, {"eV_higher": 0.42, "net_spin_moment_mu_B": 0, "new_bonds_angstrom": {"In38–O138": 2.41, "O64–Sn271": 2.11, "O64–H272": 0.99, "O104–Sn271": 2.08, "O110–Sn271": 2.06, "Al170–O222": 2.16, "O245–Sn271": 2.07, "O261–Sn271": 2.03, "O263–Sn271": 2.14}, "broken_bonds_angstrom": {"In17–O64": 3.13, "In22–O64": 2.52, "O97–Al187": 2.48, "Al165–O222": 2.75}}, {"eV_higher": 0.76, "net_spin_moment_mu_B": 0, "new_bonds_angstrom": {"In31–O218": 2.3, "In38–O138": 2.36, "Zn43–O112": 2.12, "O64–Sn271": 2.01, "O104–Sn271": 2.25, "O104–H272": 0.98, "O110–Sn271": 2.06, "Al170–O222": 2.21, "O245–Sn271": 2.05, "O261–Sn271": 2.04, "O263–Sn271": 2.1}, "broken_bonds_angstrom": {"Zn43–O245": 3.28, "O97–Al187": 2.47, "Al165–O222": 2.75}}]}}, "run_times": ["r²SCAN relaxation in our DFT code, 57 runs (270 to 271 atoms): 64 to 609 s each on 16 vCPUs (AMD EPYC, Intel Xeon).", "search of the defect's forms with the learned potential PET-MAD, 6 runs (270 to 271 atoms): 157 to 744 s each on 16 vCPUs (AMD EPYC, Intel Xeon).", "r²SCAN single point with a search for lower states in our DFT code, 6 runs (270 to 271 atoms): 128 to 238 s each on 16 vCPUs (AMD EPYC, Intel Xeon).", "r²SCAN rough single points on the proposed forms in our DFT code, 18 runs (270 to 271 atoms): 45 to 236 s each on 16 vCPUs (AMD EPYC, Intel Xeon).", "relaxations with a learned potential, and not DFT, 11 runs (270 to 271 atoms): 7 to 21 s each on one shared H100.", "HSE06 relaxation in our DFT code, 7 runs (270 to 271 atoms): 19 to 70 s each on one H200.", "HSE06 single point with a search for lower states in our DFT code (270 atoms): 598 s on 32 vCPUs (AMD EPYC).", "HSE06 single point with a search for lower states in our DFT code, 3 runs (270 to 271 atoms): 37 s each on one H200.", "HISS single point with a search for lower states in our DFT code, 2 runs (270 to 271 atoms): 52 to 53 s each on one H200.", "HISS single point with a search for lower states in our DFT code (270 atoms): 909 s on 32 vCPUs (Intel Xeon).", "TASK single point with a search for lower states in our DFT code, 2 runs (270 atoms): 136 to 141 s each on 16 vCPUs (AMD EPYC).", "r²SCAN displacements of hydrogen in our DFT code (271 atoms): 408 s on 16 vCPUs (AMD EPYC).", "HSE06 relaxation in our DFT code, 3 runs (271 atoms): 428 to 656 s each on 16 vCPUs (AMD EPYC, Intel Xeon).", "HSE06 relaxation in our DFT code (271 atoms): 1,209 s on 32 vCPUs (AMD EPYC).", "HSE06 single point with a search for lower states in our DFT code (271 atoms): 42 s on one H100."]}